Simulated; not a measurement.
{"formula": "CaIrF6", "space_group": "R-3", "property": "phonon spectrum", "method": {"name": "harmonic phonons by finite displacements in r²SCAN", "program": "The DFT code for the forces and phonopy 4.13 for the interpolation, with our own scripts for the force constants and sums", "known_error": "In our tests of r²SCAN on magnetic insulators, mostly with a U, the highest optical frequency at Γ, without any longitudinal shift, was typically 1% from the measured one and at worst 35% (17 crystals), and the entropy, which lacks the spins' part, up to 22% too low (4)."}, "notes": ["The force constants are from frozen waves at 4 distinct wavevectors, on a superlattice that is at least 10 Å across.", "The LO–TO splitting is from Born charges and ε∞ found by perturbation theory with PBEsol+U, on the crystal as relaxed in PBEsol+U, with a U of 2.5 eV on Ir, so the longitudinal modes and the highest frequency are less sure than the rest.", "The optical frequencies at Γ are without the shift of the longitudinal modes.", "The sums over the modes are given whether or not the crystal survives to each temperature, and leave out anharmonicity, thermal expansion and the spins' part.", "An instability between the calculated wavevectors could be missed, as could a weak one to a uniform strain.", "The Debye temperature is that of a Debye spectrum with the same mean frequency, and can lie far from the usual one, which rests on the sound waves.", "Wavevectors q are in the reciprocal axes of the conventional cell.", "The values leave out spin–orbit coupling.", "The remaining notes are on the crystal's structure and ground state.", "With spin–orbit coupling a gap in r²SCAN is usually too narrow, so it needn't be nearer the real one than the gap without.", "The magnetic orders were compared without spin–orbit coupling, which is strong on Ir, and can change which is lowest.", "r²SCAN can choose the wrong magnetic order, or give one to a crystal that really has none."], "caution": "Some of these results are doubtful; see the notes after them.", "structure": {"cell": {"a": 5.29, "c": 14.804}, "sites": [["Ca", "3a", 0, 0, 0], ["Ir", "3b", 0, 0, 0.5], ["F", "18f", 0.0325, 0.3752, 0.2441]], "relaxed_in": "r²SCAN", "starting_structure": "a calculated one, made by putting other elements into a structure from the Materials Project or the Crystallography Open Database and relaxing it with the learned potential PET-OMat"}, "values": {"has_imaginary_modes": false, "highest_frequency_cm-1": 645, "optical_frequencies_at_gamma_cm-1": [102, 102, 171, 171, 171, 195, 212, 212, 215, 215, 217, 237, 314, 315, 315, 370, 370, 547, 547, 555, 634], "highest_longitudinal_frequency_at_gamma_cm-1": 645, "frequencies_at_zone_boundary_cm-1": {"q = (0, 1/2, 1)": [32, 41, 55, 82, 93, 142, 178, 179, 183, 193, 206, 212, 222, 230, 249, 312, 321, 333, 353, 474, 555, 557, 574, 625], "q = (1/2, 0, 1/2)": [49, 56, 67, 78, 84, 90, 142, 164, 188, 196, 215, 246, 256, 260, 275, 278, 294, 304, 345, 405, 555, 557, 621, 631], "q = (0, 0, 3/2)": [55, 55, 76, 76, 90, 97, 142, 142, 186, 202, 202, 244, 248, 248, 290, 294, 294, 321, 342, 342, 553, 553, 628, 640]}, "dispersion_cm-1": {"(ζ, 0, 0)": {"ζ = 0": [0, 0, 0, 102, 102, 171, 171, 188, 195, 212, 215, 215, 217, 222, 237, 314, 315, 338, 370, 370, 547, 555, 634, 635], "ζ = 3/8*": [34, 48, 68, 82, 88, 110, 159, 169, 190, 197, 217, 236, 236, 250, 272, 289, 308, 312, 359, 392, 554, 561, 620, 630], "ζ = 3/4*": [18, 61, 63, 75, 89, 107, 150, 180, 181, 195, 212, 223, 243, 255, 283, 290, 301, 319, 364, 380, 546, 561, 619, 630], "ζ = 9/8*": [38, 46, 69, 82, 87, 117, 151, 162, 189, 197, 204, 236, 243, 246, 280, 292, 306, 325, 349, 367, 549, 555, 629, 633], "ζ = 3/2": [32, 41, 55, 82, 93, 142, 178, 179, 183, 193, 206, 212, 222, 230, 249, 312, 321, 333, 353, 474, 555, 557, 574, 625]}, "(ζ, ζ, 0)": {"ζ = 0": [0, 0, 0, 102, 102, 171, 171, 188, 195, 212, 215, 215, 217, 222, 237, 314, 315, 338, 370, 370, 547, 555, 634, 635], "ζ = 1/6*": [13, 48, 57, 83, 94, 124, 166, 176, 190, 206, 210, 217, 238, 249, 266, 294, 310, 321, 363, 379, 556, 559, 625, 631], "ζ = 1/4*": [28, 59, 64, 83, 85, 100, 157, 175, 189, 208, 213, 216, 242, 261, 278, 283, 296, 318, 361, 398, 557, 564, 612, 629], "ζ = 1/3*": [38, 43, 56, 87, 91, 103, 159, 176, 186, 208, 211, 219, 242, 248, 264, 290, 304, 320, 361, 427, 555, 568, 594, 628], "ζ = 1/2": [32, 41, 55, 82, 93, 142, 178, 179, 183, 193, 206, 212, 222, 230, 249, 312, 321, 333, 353, 474, 555, 557, 574, 625]}, "(0, 0, ζ)": {"ζ = 0": [0, 0, 0, 102, 102, 171, 171, 171, 212, 212, 215, 215, 215, 217, 242, 315, 315, 342, 370, 370, 547, 547, 634, 645], "ζ = 3/8*": [18, 18, 26, 98, 98, 159, 170, 170, 203, 203, 205, 226, 226, 234, 244, 312, 312, 340, 365, 365, 548, 548, 633, 644], "ζ = 3/4*": [36, 36, 51, 89, 89, 136, 162, 162, 197, 199, 199, 236, 236, 242, 260, 306, 306, 335, 355, 355, 550, 550, 631, 642], "ζ = 9/8*": [50, 50, 73, 79, 79, 114, 149, 149, 189, 200, 200, 244, 244, 244, 280, 298, 298, 327, 345, 345, 552, 552, 629, 640], "ζ = 3/2": [55, 55, 76, 76, 90, 97, 142, 142, 186, 202, 202, 244, 248, 248, 290, 294, 294, 321, 342, 342, 553, 553, 628, 640]}}, "density_of_states": {"bin_width_cm-1": 40, "percent_of_modes": [4, 10, 10, 3, 13, 12, 10, 10, 5, 4, 2, 0, 0, 6, 4, 7, 0]}, "mean_frequency_cm-1": 266, "mean_frequency_by_element_cm-1": {"Ca": 217, "Ir": 188, "F": 287}, "debye_temperature_of_the_mean_frequency_K": 509, "widest_gap_cm-1": 71, "branch_groups": [{"branches": 20, "range_cm-1": [0, 474], "kinetic_energy_percent": {"F": 73, "Ca": 15, "Ir": 12}}, {"branches": 4, "range_cm-1": [545, 645], "kinetic_energy_percent": {"F": 87, "Ir": 13}}], "zero_point_energy_meV_per_atom": 49.4, "vibrational_free_energy_meV_per_atom": {"50 K": 49, "100 K": 45, "200 K": 30, "298 K": 6, "600 K": -108, "1000 K": -316}, "vibrational_entropy_J_per_K_mol_atoms": {"50 K": 3.8, "100 K": 9.4, "200 K": 19.7, "298 K": 27.6, "600 K": 43.5, "1000 K": 55.8}, "isochoric_heat_capacity_J_per_K_mol_atoms": {"50 K": 5.4, "100 K": 11.3, "200 K": 18.2, "298 K": 21.1, "600 K": 23.8, "1000 K": 24.5}, "isochoric_specific_heat_at_298_K_J_per_g_K": 0.488, "mean_on_site_force_constant_N_per_m": {"Ca": 132, "Ir": 822, "F": 126}, "rms_displacement_along_one_axis_at_298_K_Å": null, "rms_displacement_along_one_axis_at_0_K_Å": null, "rms_displacement_by_axis_at_298_K_Å": null}, "ground_state": {"method": "r²SCAN", "program": "dft", "energy_above_hull_meV_per_atom": 0, "magnetic_order": "ferromagnetic", "kind_of_order_is_decided_in_this_method": false}, "notes_on_the_results": {"notes": ["No mode is imaginary at the wavevectors that were calculated. Between them the interpolation dips to 11i cm⁻¹ in a few modes, which is probably its own error. Calculated directly at q = (1/6, 0, 2/3), where it gave 10i, the lowest mode is 22 cm⁻¹.", "The zone's boundary is listed only where a wave doubles the cell. The softest mode there has 58% of its kinetic energy on Ir, 31% on F and 11% on Ca, and moves the atoms mostly perpendicular to c.", "The displacements are unsettled and may be far off, and the sums at 50 to 200 K are less sure than the rest, since they rest on the longest waves, which the interpolation makes too soft.", "The forces are those of its calculated ferromagnetic order at 0 K.", "The dispersion's lines are in the reciprocal axes of the conventional cell, and run from Γ up to the wave that doubles the primitive cell. A point with * is interpolated, which is least sure for the lowest branches, and can make a real mode imaginary. At ζ = 0 the longitudinal modes have their shift for that direction. Here the interpolation may well make the lowest modes too soft.", "The remaining notes are on the crystal's structure and ground state.", "The magnetic order is undecided, since the lowest states are too close to rank with confidence.", "The gap depends on the order: in r²SCAN and on the same k-points, another state, with opposed spins and no net moment, has a gap that is 0.09 eV wider.", "Without a U, the gap in r²SCAN of a compound with moments on an open d shell can be several times too narrow.", "Spin–orbit coupling takes the ground state's largest spin moment from 0.52 to 0.33 μB."]}, "run_times": {"this_property": ["r²SCAN single point, 56 runs (spin-polarised): from 9 s (8 atoms, 8×8×8 k-mesh) to 5.0 min (48 atoms, 80 k-points) on 16 vCPUs (AMD EPYC), summing to 88 min.", "PBEsol+U single point, 6 runs (8 atoms, spin-polarised): from 6 s (50 k-points, light settings) to 17 s (7×7×7 k-mesh) on 4 vCPUs (AMD EPYC), summing to 60 s.", "PBEsol+U search for the lowest filling of the orbitals, 2 runs (8 atoms, 25 k-points, spin-polarised, light settings): 3 to 13 s each on 4 vCPUs (AMD EPYC).", "PBEsol+U relaxation (8 atoms, 196 k-points, spin-polarised, 7 steps): 10 s on 16 vCPUs (AMD EPYC).", "PBEsol+U single point with band energies (8 atoms, 7×7×7 k-mesh, bands at 174 k-points, spin-polarised): 9 s on 16 vCPUs (AMD EPYC).", "PBEsol+U single point with band energies (8 atoms, 7×7×7 k-mesh, bands at 30 k-points, spin-polarised): 16 s on 4 vCPUs (AMD EPYC).", "PBEsol+U DFPT permittivity and Born charges with their ground state (8 atoms, 6×6×6 k-mesh, further k-points of its own for the field's response, spin-polarised): 20 s on 16 vCPUs (AMD EPYC).", "phonopy, phonon spectrum and thermal properties from given force constants (8 atoms): 3 s on 4 vCPUs (AMD EPYC).", "phonopy, phonon density of states from given force constants (8 atoms): 3 s on 4 vCPUs (AMD EPYC).", "phonopy, phonon dispersion from given force constants (8 atoms): 1 s on 4 vCPUs (AMD EPYC).", "Together these used 24 vCPU-hours."]}}